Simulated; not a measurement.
{"formula": "ZnSeO3", "space_group": "Pnma", "property": "point defect", "of": {"defect": "F on O's site", "site": ["O", "8d", 0.1878, 0.0777, 0.3679]}, "method": {"name": "DD-RSH-CAM supercell at one k-point, with the atoms held where r²SCAN left them after a search in PBEsol, and corrected for its size", "program": "VASP 6.6.1, with our DFT code for the band gap and the permittivities, and pydefect 0.10.1 for the correction", "known_error": "Seventeen donors' levels were 0.19 eV from measured ones on average, but the six deeper than 0.1 eV were 0.4 off and the worst 1.7."}, "notes": ["Charges from +1 to −1 were calculated, in a supercell of 80 atoms whose images lie 10.1 Å apart. There, at one mean-value k-point, away from Γ, VASP relaxed twelve defect structures with PBEsol, and then, with r²SCAN, the best at each charge that the defect held. A relaxation stops, often at its first step in the second functional, once it is predicted to gain under 4 meV more in the first or 8 meV in the second, and that gain is counted. One that runs out of steps may have up to 50 meV left. The size correction (after Kumagai and Oba) uses a static permittivity of 10 to 21 by axis. Of two sites it is on the one that is lowest at a charge of +1, by 0.24 eV in PBEsol. Its other charges were started only there, and on another site its levels may differ.", "Only the nearest neighbours are listed, so longer bonds may be left out.", "In our tests on nine oxides of Zn, Cd or main-group metals, DD-RSH-CAM's gap was always wider than the measured one, by 0.7 eV on average. So this gap may be too wide, and levels may lie nearer one edge or both than is given.", "The remaining notes are on the crystal's structure and ground state.", "A real form can lie above another if it is made at high pressure or temperature. DFT can also misrank two forms, as r²SCAN puts rutile above anatase, and hcp Co above bcc.", "The gap in r²SCAN is typically 20 to 30% too narrow, by our tests."], "caution": "Some of these results are doubtful; see the notes after them.", "structure": {"cell": {"a": 5.929, "b": 7.661, "c": 5.046}, "sites": [["Zn", "4a", 0, 0, 0], ["Se", "4c", 0.0271, 0.25, 0.484], ["O", "4c", 0.0743, 0.25, 0.8203], ["O", "8d", 0.1878, 0.0777, 0.3679]], "relaxed_in": "r²SCAN", "starting_structure": "a calculated one from the Materials Project"}, "values": {"host_band_gap_eV": 6.33, "stable_charges": [1, 0, -1], "transition_levels": [{"charges": "+1/0", "above_valence_band_eV": 3.18, "below_conduction_band_eV": 3.14}, {"charges": "0/-1", "above_valence_band_eV": 4.08, "below_conduction_band_eV": 2.24}]}, "ground_state": {"method": "r²SCAN", "program": "our DFT code", "energy_above_hull_meV_per_atom": 44, "magnetic_order": "none"}, "notes_on_the_results": {"notes": ["VASP then ran DD-RSH-CAM on three of the defect's structures and on the perfect cell, with the atoms held. Those are the states that were stable in r²SCAN or might become so, and the hybrid hasn't tested any other charge. The valence-band top is the perfect cell's highest level, moved by r²SCAN's step from its k-point to the true top, and the gap of 6.3 eV is DD-RSH-CAM's by our DFT code. DD-RSH-CAM's share of exact exchange falls from 100% at short range to 24% at long range, which is the inverse of the crystal's electronic permittivity, and is half way between at 0.3 Å.", "As the Fermi level rises through the gap, the defect's charge goes from +1 to 0, then −1. (+1/0) lies 3.18 eV above the valence-band top and 3.14 eV below the conduction-band bottom. (0/−1) lies 4.08 eV above the valence-band top and 2.24 eV below the conduction-band bottom.", "Counting from the valence-band top, the study from r²SCAN's energies, in HSE06's gap of 5.2 eV, has (+1/0) at 2.54 eV; (0/−1) at 3.29 eV. That puts (+1/0) 2.64 eV and (0/−1) 1.88 eV below HSE06's conduction-band bottom.", "At a charge of +1, it has 1 Se at 2.04 Å and 2 Zn at 2.20 to 2.40 Å, where O had 1 Se at 1.73 Å and 2 Zn at 2.06 to 2.25 Å. At a charge of 0, with one unpaired electron and 66% of the atoms' spin on one Se, it has 2 Zn at 1.98 to 2.13 Å, where O had 1 Se at 1.73 Å and 2 Zn at 2.06 to 2.25 Å (of which 1 Se is now 2.48 Å away), and lies 0.4 Å off the site. At a charge of −1, it has 2 Zn at 1.94 to 2.13 Å, where O had 1 Se at 1.73 Å and 1 Zn at 2.06 Å (of which 1 Se is now 2.38 Å away), and lies 0.8 Å off the site.", "At a charge of −1, DD-RSH-CAM leaves a force of 1.6 eV/Å, net of any in the perfect cell, on an atom, so that state might gain up to some tenths of an eV by relaxing.", "The remaining notes are on the crystal's structure and ground state.", "The crystal lies 44 meV per atom above another structure of this formula, a measured one (COD 9017370) in space group Pbca."]}, "run_times": {"this_property": ["Our DFT code, r²SCAN DFPT permittivity and Born charges with their ground state (20 atoms, 54 k-points, further k-points of its own for the field's response): 12 s on 16 vCPUs (AMD EPYC).", "Our DFT code, RPA@r²SCAN dielectric matrix at one q-point with its ground state (20 atoms, 2 k-points, 956 empty bands, 150 eV screening cutoff): 16 s on 16 vCPUs (Intel Xeon).", "Our DFT code, DD-RSH-CAM single point (20 atoms, 24 k-points): 48 s on 16 vCPUs (Intel Xeon).", "Our DFT code, DD-RSH-CAM's screened stand-in single point with band energies (20 atoms, 24 k-points, bands at 3 k-points): 94 s on 16 vCPUs (Intel Xeon).", "Our DFT code, r²SCAN single point (20 atoms, 54 k-points): 9 s on 4 vCPUs (Intel Xeon 6975P-C).", "Our DFT code, HSE06 single point with band energies (20 atoms, 24 k-points, bands at 3 k-points): 77 s on 16 vCPUs (Intel Xeon).", "Our DFT code, r²SCAN single point with band energies (20 atoms, 96 k-points, bands at 4 k-points): 12 s on 4 vCPUs (Intel Xeon).", "Our DFT code, r²SCAN DFPT Γ-point phonons, permittivity and Born charges with their ground state (20 atoms, 54 k-points, further k-points of its own for the field's response): 56 s on 16 vCPUs (AMD EPYC).", "pydefect, finite-size charge corrections, 13 runs: 2 to 3 s each on 4 vCPUs (AMD EPYC), summing to 30 s.", "Its runs, timed or not, include those on the perfect crystal, and the semilocal search for the defect's structures."]}}